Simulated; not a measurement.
{"formula": "Ca6NiSb2", "space_group": "P-62m", "property": "relaxed structure and formation energy", "method": {"name": "r²SCAN+rVV10", "program": "dft"}, "notes": ["A learned potential took the relaxation's first steps, and DFT finished it. No distortion of lower symmetry was looked for, except any that an order of spins or orbitals brings, so the crystal may be unstable against one.", "The values with spin–orbit coupling rest on a further run, with no atom moved and the spins started along c. All the others leave it out.", "The hull is built from a list of measured and predicted phases of these elements, in the same method. Most of those were relaxed by a learned potential and then loosely by DFT, which in a few left the potential's cell as it was.", "In our tests the cohesive energies of 22 transition metals missed by 0.4 eV per atom on average, and a compound carries its elements' errors in proportion.", "A label such as Ca1 counts that element's sites, in the structure's order.", "The formation energy is relative to fcc Ca, ferromagnetic fcc Ni and rhombohedral Sb.", "Our list of phases has no other structure of this formula, so none was compared.", "Its gap is called direct or indirect in the zone of the magnetic cell, which is twice as large as the crystal's primitive cell and folds its bands.", "r²SCAN+rVV10 can choose the wrong magnetic order, or give one to a crystal that really has none."], "caution": "Some of these results are doubtful; see the notes after them.", "values": {"formation_energy_eV_per_atom": -0.66, "energy_above_hull_meV_per_atom": 72, "cohesive_energy_eV_per_atom": 3.3, "band_gap_eV": 0.06, "gap_is_direct": false, "least_direct_gap_eV": 0.21, "density_g_per_cm3": 3.41, "volume_Å3_per_atom": 29.38, "magnetic_order": "antiferromagnetic", "kind_of_order_is_decided_in_this_method": true, "net_moment_μB_per_formula_unit": 0.0, "formation_energy_with_spin_orbit_eV_per_atom": -0.66, "band_gap_with_spin_orbit_eV": 0.06, "dimensions_of_bonding": 3, "is_polar": false, "nearest_neighbours_Å": {"Ca–Ni": 3.01, "Ca–Sb": 3.18}, "neighbours": {"Ca1": "1 Ni at 3.34 Å, 4 Sb at 3.37 Å and 6 Ca (2 at 3.67 and 4 at 3.68 Å)", "Ca2": "2 Ni at 3.01 Å, 2 Sb at 3.18 Å and 8 Ca (2 at 3.45, 2 at 3.67 and 4 at 3.68 Å)", "Ni": "9 Ca (6 at 3.01 and 3 at 3.34 Å) [tricapped trigonal prism]", "Sb": "9 Ca (3 at 3.18 and 6 at 3.37 Å) [tricapped trigonal prism]"}, "lowest_mixture_of_other_formulas": [{"formula": "Ca2Sb", "space_group": "I4/mmm", "share_of_atoms": 0.667, "formation_energy_eV_per_atom": -1.066, "structure_is_from": "the Materials Project"}, {"formula": "Ca3Ni2", "space_group": "C2/m", "share_of_atoms": 0.278, "formation_energy_eV_per_atom": -0.078, "structure_is_from": "our own calculations"}, {"formula": "Ca", "share_of_atoms": 0.056}], "energy_above_that_mixture_meV_per_atom": 72}, "structure": {"cell": {"a": 8.214, "c": 4.525}, "sites": [["Ca", "3f", 0.4063, 0, 0], ["Ca", "3g", 0.7574, 0, 0.5], ["Ni", "1a", 0, 0, 0], ["Sb", "2d", "1/3", "2/3", 0.5]], "relaxed_in": "r²SCAN+rVV10", "before_relaxation": {"source": "a calculated one from the Alexandria database", "space_group": "P-62m", "cell": {"a": 8.353, "c": 4.465}, "sites": [["Ca", "3f", 0.4078, 0, 0], ["Ca", "3g", 0.7569, 0, 0.5], ["Ni", "1a", 0, 0, 0], ["Sb", "2d", "1/3", "2/3", 0.5]]}}, "notes_on_the_results": {"notes": ["In its magnetic order, a distortion strains the crystal by up to 1.0% and shifts atoms by up to 0.06 Å, which is averaged out in the structure that is given.", "Spin–orbit coupling changes the gap by at most a third, and on average narrows the direct gaps by under a third of the least one, so the bands are taken not to be inverted by it.", "Calculated moments can open a gap as narrow as this crystal's in one that is really a metal, as r²SCAN's do in TaSe₂, though a real gap may also be wider."], "on_the_method": {"known_error": "On compounds with a large volume per atom in our tests, it missed measured formation enthalpies by 0.06 eV per atom and volumes by 1.7% on average. Its competing phases and elements may have used any of our builds. Put on one zero, their energies agreed within 0.13 meV per atom in nine of ten, but about one magnetic run in fifty ended in another state."}}, "run_times": {"relaxation_and_ground_state": ["The learned potential PET-OMat, first guess at the structure, which DFT may not use (9 atoms): 9 s on 4 vCPUs (AMD EPYC).", "r²SCAN+rVV10 single point, 3 runs (9 atoms): from 8 s (200 k-points, light settings) to 21 s (200 k-points, spin-polarised, light settings) on 4 vCPUs (AMD EPYC), summing to 46 s.", "r²SCAN+rVV10 single point, 9 runs (spin-polarised): from 14 s (18 atoms, 100 k-points, light settings) to 60 s (18 atoms, 180 k-points, light settings) on 16 vCPUs, summing to 4.4 min.", "r²SCAN+rVV10 relaxation, 3 runs (spin-polarised): from 19 s (9 atoms, 225 k-points, 4 steps) to 49 s (18 atoms, 72 k-points, 5 steps) on 16 vCPUs (AMD EPYC), summing to 1.7 min.", "r²SCAN+rVV10 single point with band energies, 3 runs (18 atoms, spin-polarised): from 17 s (3×3×3 k-mesh, bands at 10 k-points) to 71 s (72 k-points, bands at 66 k-points) on 16 vCPUs, summing to 2.1 min.", "r²SCAN+rVV10+SOC single point with band energies, 2 runs (18 atoms, 3×3×3 k-mesh): 49 s (with a search for the band edges over many further k-points) and 54 s (bands at 10 k-points) on 16 vCPUs (AMD EPYC).", "Together these used 2.7 vCPU-hours."]}}